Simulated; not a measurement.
{"material": "amorphous SiO₂/largely crystalline HfO₂ with an oxide layer of 75% Mo and 25% Gd", "family": "dipole layers between amorphous silica and largely crystalline hafnia", "design": {"dopant": "Mo", "codopant": "Gd", "share": 25}, "added_cations_1e14_per_cm2": {"Gd": 1.81, "Mo": 5.44}, "method": "Learned potentials made this structure. NEP89 quenched the two films, and PET-MAD relaxed them, and then, with every mass set to 25 u, melted the middle of the stack at 5000 K, held it at 3200 K for 4.5 ps, cooled it to 1400 K in 9 ps and then to 100 K, and relaxed it. r²SCAN in VASP at 420 eV (PAW, Γ point, dipole correction) then relaxed it for up to 12 steps, towards 0.12 eV/Å. Atoms tagged 0 stayed where the potentials put them, and those tagged 2 moved as one body. A threshold shift is the vacuum step of a blank, which is the same stack with a layer of HfO₂, less this stack's. The learned potential is poor for open 4f shells, so it melted Y in place of Gd, and only the DFT relaxation tells the two apart. There Gd is trivalent, with its 4f electrons held in the core, so their levels are left out of the gap. Our DFT code has no PAW file of Eu, Gd or Yb with 4f in the core, so VASP calculated these cells. The undoped ones are our DFT code's.", "check_against_measurements": "This method missed its check: for six elements, differences between mean shifts were 0.32 V off, where 0.25 was allowed and predicting no change gives 0.44. That supports a large change's direction, and not its size. The other quantities are unchecked. Measured with Gd alone, in other stacks: about −0.35 V from a cap of unknown dose, though +0.11 V without the gate's silicon overlayer (Caraveo-Frescas et al., Applied Physics Letters, 2012). No measured shift was compared for Mo.", "limits": "There is no silicon channel, gate metal or fixed charge, and the layer was put at the interface by hand. The potentials have no explicit long-range electrostatics. PET-MAD's energies favour large dipoles more than r²SCAN's do, so it probably exaggerates differences between layers. The slab's free faces can set its gap. The melt's height is fixed by an assumed volume for each oxide, which the added thickness mostly repeats.", "note": "This is one small glass. Its step scatters from glass to glass by 0.6 to 1.2 V, depending on the layer, so only the mean of many is a prediction. A state's shares are of its weight inside VASP's PAW spheres, and another division would give other shares.", "zero_of_the_shifts": "The blank only adds HfO₂ to HfO₂, which should shift nothing, yet its vacuum step lies 0.26 ± 0.05 V from that of the stack with no layer, for an unknown cause. So the zero of these shifts is unsure by about that much, and those from the blank were mostly more negative than the measured ones.", "threshold_shift_of_all_cells_V": {"mean": -0.372, "standard_error": 0.076, "cells": 127, "mean_from_the_stack_with_no_layer": -0.111}, "r2SCAN": {"vacuum_step_hafnia_less_silica_eV": -1.027, "slab_gap_eV": 1.9, "highest_filled_state_shares": {"O": 0.95, "Si": 0.0, "Hf": 0.05, "Mo": 0.0, "Gd": 0.0}, "lowest_empty_state_shares": {"O": 0.23, "Si": 0.01, "Hf": 0.01, "Mo": 0.75, "Gd": 0.01}, "threshold_shift_V": -0.338, "largest_force_left_eV_per_angstrom": 0.23, "dopants": {"Gd": {"effective_coordination_number": 5.91, "oxygen_bond_angstrom": 2.328, "share_of_its_oxygens_on_Si": 0.08, "share_of_its_oxygens_on_Hf": 0.58}, "Mo": {"effective_coordination_number": 3.98, "oxygen_bond_angstrom": 1.793, "share_of_its_oxygens_on_Si": 0.17, "share_of_its_oxygens_on_Hf": 0.33}}, "Si_O_Si_bridges": 45, "oxygens_on_one_Si": 6, "O_O_bonds": 0}, "structure_from_the_learned_potentials": {"cell_angstrom": [10.5, 10.5, 30.0], "elements": "O O O O O Si Si O Si Si Si Si O O O O O O Si O O O Si O Si Si O Si Si O O O O O O Si O O O O Si O O O O Si Si Si O O O Si Si Si O O O O O O O Si O O O Si O O Si Si O O Hf O O O Hf Hf O O O O Hf O O Hf O O Hf O Hf O O O Hf O O O O O Hf Hf O O O O O O O Hf O O O O O O O Hf Hf Hf Hf O O O O O Hf O O Hf Hf O O Hf Hf O O Hf Hf O Hf Hf O O O Mo O O O Mo Mo Gd O O O O O O O O O O O O O O Mo Gd O Mo O O Mo", "tags": "00011101110100101100001110110011101000110001010010101100001001111000111112211211212111211122221112222112222221121112112221112222221211211211122111111111111111111111111111111", "positions_angstrom": [[0.65, 7.372, 8.485], [7.923, 1.244, 8.714], [8.606, 9.774, 5.701], [2.935, 3.839, 10.629], [2.835, 9.857, 10.799], [8.03, 6.666, 9.791], [7.054, 9.508, 6.144], [6.954, 6.705, 10.976], [8.134, 2.815, 9.067], [5.395, 6.741, 11.277], [3.577, 5.791, 7.076], [3.895, 9.139, 11.747], [9.646, 9.429, 8.009], [1.666, 3.479, 5.149], [8.932, 7.97, 9.976], [0.365, 2.667, 7.247], [0.005, 2.506, 13.575], [4.683, 8.107, 10.807], [6.63, 6.561, 6.879], [2.725, 1.775, 6.771], [2.504, 6.864, 6.477], [7.392, 6.573, 8.324], [3.822, 3.112, 11.758], [1.262, 1.313, 11.373], [6.723, 3.258, 11.576], [6.426, 0.661, 8.451], [5.762, 0.248, 9.837], [9.333, 4.257, 11.102], [10.016, 9.482, 6.441], [9.395, 3.806, 5.376], [9.406, 2.964, 10.09], [9.006, 5.425, 10.043], [5.035, 10.155, 12.31], [0.58, 0.2, 6.258], [6.74, 1.659, 11.926], [1.262, 1.297, 7.26], [8.175, 3.65, 7.689], [7.003, 2.709, 5.45], [6.819, 3.336, 9.934], [4.68, 5.659, 10.34], [0.353, 3.848, 6.1], [1.536, 0.612, 8.689], [5.041, 6.431, 7.168], [4.202, 1.723, 11.078], [3.737, 4.37, 6.33], [4.508, 7.56, 13.968], [5.783, 1.675, 5.759], [3.136, 2.977, 5.765], [8.054, 4.013, 12.12], [4.432, 2.27, 5.032], [2.823, 2.828, 13.023], [7.929, 3.869, 6.103], [3.116, 5.348, 10.096], [1.52, 0.141, 10.259], [6.676, 9.743, 7.717], [6.801, 7.912, 5.974], [5.627, 1.62, 7.394], [6.175, 0.134, 5.317], [5.204, 6.581, 12.883], [0.434, 5.36, 6.717], [0.163, 8.031, 6.024], [10.214, 8.525, 9.203], [0.407, 9.466, 10.315], [5.275, 3.795, 12.136], [2.156, 6.215, 11.084], [0.928, 6.899, 6.93], [2.892, 5.455, 8.507], [7.207, 5.324, 5.992], [5.508, 0.813, 11.313], [1.139, 5.895, 12.342], [0.168, 4.654, 11.9], [3.98, 6.806, 15.28], [1.39, 10.311, 20.822], [1.436, 0.082, 22.955], [10.18, 8.187, 24.965], [6.665, 6.478, 21.3], [6.712, 7.797, 19.654], [3.183, 1.498, 23.438], [8.813, 8.894, 13.697], [10.264, 1.202, 21.207], [6.684, 0.128, 24.91], [3.214, 6.781, 17.666], [10.181, 6.747, 23.442], [10.156, 9.213, 21.108], [3.268, 3.91, 21.162], [8.516, 5.1, 20.859], [4.932, 7.861, 23.151], [6.502, 2.344, 17.396], [2.971, 7.688, 19.567], [4.902, 1.031, 19.414], [4.932, 9.334, 24.54], [8.443, 5.333, 22.956], [3.182, 0.129, 24.911], [8.429, 7.859, 23.154], [3.234, 2.453, 19.677], [3.061, 9.163, 21.125], [1.788, 9.795, 16.821], [6.678, 8.187, 24.968], [4.932, 2.612, 23.148], [6.684, 5.377, 24.91], [4.933, 4.084, 24.539], [1.468, 4.936, 20.837], [4.762, 4.357, 16.484], [10.185, 5.378, 24.915], [3.183, 5.379, 24.913], [3.183, 8.189, 24.966], [8.444, 0.081, 22.956], [1.435, 5.331, 22.956], [10.185, 0.127, 24.913], [10.134, 7.75, 19.651], [10.156, 3.963, 20.969], [8.433, 2.61, 23.153], [3.35, 6.43, 21.139], [4.882, 3.575, 19.27], [1.291, 6.379, 19.505], [1.432, 7.86, 23.155], [8.363, 6.43, 19.318], [5.041, 6.251, 17.1], [3.181, 6.749, 23.44], [6.68, 6.748, 23.442], [1.433, 9.334, 24.541], [8.925, 4.145, 18.612], [6.861, 3.902, 20.791], [1.628, 3.623, 19.255], [4.937, 0.085, 22.955], [10.184, 2.937, 24.963], [8.433, 9.333, 24.54], [6.681, 2.938, 24.964], [1.435, 2.61, 23.151], [1.435, 4.083, 24.54], [8.436, 10.388, 20.823], [3.185, 2.938, 24.965], [8.405, 8.953, 19.301], [5.015, 5.024, 20.788], [6.682, 1.5, 23.44], [10.049, 6.534, 21.331], [8.303, 1.308, 19.35], [8.436, 4.083, 24.54], [4.848, 10.175, 20.894], [6.646, 1.211, 21.33], [6.532, 2.268, 19.574], [10.184, 1.496, 23.439], [4.934, 5.334, 22.954], [3.104, 1.206, 21.3], [5.662, 8.613, 14.528], [1.716, 0.97, 16.952], [1.344, 8.871, 19.281], [1.704, 1.002, 19.047], [0.215, 7.288, 12.363], [9.048, 5.544, 17.402], [6.168, 9.45, 16.108], [1.655, 6.316, 15.891], [4.831, 8.654, 19.454], [3.305, 2.118, 17.335], [6.206, 8.032, 17.298], [1.936, 1.34, 15.059], [10.007, 7.099, 17.571], [3.368, 8.409, 13.124], [10.271, 4.939, 16.258], [1.74, 5.71, 13.806], [5.205, 2.189, 14.885], [7.448, 5.732, 16.692], [6.678, 9.215, 21.109], [5.431, 6.128, 19.071], [7.676, 10.169, 15.998], [5.023, 0.16, 16.592], [10.465, 8.653, 13.572], [10.248, 2.424, 19.291], [0.815, 10.236, 13.321], [4.99, 2.552, 16.511], [0.088, 1.557, 17.082], [0.549, 8.007, 15.095], [1.382, 1.632, 13.283]]}, "structure_after_r2SCAN": {"cell_angstrom": [10.5, 10.5, 30.0], "elements": "O O O O O Si Si O Si Si Si Si O O O O O O Si O O O Si O Si Si O Si Si O O O O O O Si O O O O Si O O O O Si Si Si O O O Si Si Si O O O O O O O Si O O O Si O O Si Si O O Hf O O O Hf Hf O O O O Hf O O Hf O O Hf O Hf O O O Hf O O O O O Hf Hf O O O O O O O Hf O O O O O O O Hf Hf Hf Hf O O O O O Hf O O Hf Hf O O Hf Hf O O Hf Hf O Hf Hf O O O Mo O O O Mo Mo Gd O O O O O O O O O O O O O O Mo Gd O Mo O O Mo", "tags": "00011101110100101100001110110011101000110001010010101100001001111000111112211211212111211122221112222112222221121112112221112222221211211211122111111111111111111111111111111", "positions_angstrom": [[0.65, 7.372, 8.485], [7.923, 1.244, 8.714], [8.606, 9.774, 5.701], [2.993, 3.734, 10.582], [2.838, 9.848, 10.764], [8.033, 6.658, 9.787], [7.054, 9.508, 6.144], [6.948, 6.706, 10.958], [8.124, 2.813, 9.064], [5.375, 6.677, 11.161], [3.577, 5.791, 7.076], [3.907, 9.067, 11.648], [9.646, 9.429, 8.009], [1.666, 3.479, 5.149], [8.918, 7.97, 9.952], [0.365, 2.667, 7.247], [-0.03, 2.393, 13.624], [4.617, 8.014, 10.663], [6.63, 6.561, 6.879], [2.725, 1.775, 6.771], [2.504, 6.864, 6.477], [7.392, 6.573, 8.324], [3.804, 3.059, 11.804], [1.241, 1.321, 11.315], [6.716, 3.225, 11.591], [6.426, 0.661, 8.451], [5.727, 0.3, 9.823], [9.329, 4.234, 11.094], [10.016, 9.482, 6.441], [9.395, 3.806, 5.376], [9.403, 2.951, 10.076], [8.995, 5.41, 10.043], [5.122, 9.986, 12.222], [0.58, 0.2, 6.258], [6.758, 1.625, 11.941], [1.262, 1.297, 7.26], [8.175, 3.65, 7.689], [7.003, 2.709, 5.45], [6.81, 3.311, 9.944], [4.732, 5.546, 10.237], [0.353, 3.848, 6.1], [1.536, 0.612, 8.689], [5.041, 6.431, 7.168], [4.174, 1.611, 11.268], [3.737, 4.37, 6.33], [4.491, 7.457, 13.828], [5.783, 1.675, 5.759], [3.136, 2.977, 5.765], [8.053, 3.986, 12.116], [4.432, 2.27, 5.032], [2.71, 2.864, 13.012], [7.929, 3.869, 6.103], [3.15, 5.254, 10.076], [1.521, 0.128, 10.242], [6.676, 9.743, 7.717], [6.801, 7.912, 5.974], [5.627, 1.62, 7.394], [6.175, 0.134, 5.317], [5.112, 6.448, 12.738], [0.434, 5.36, 6.717], [0.163, 8.031, 6.024], [10.208, 8.518, 9.198], [0.397, 9.461, 10.315], [5.264, 3.741, 12.158], [2.217, 6.114, 11.094], [0.928, 6.899, 6.93], [2.892, 5.455, 8.507], [7.207, 5.324, 5.992], [5.535, 0.753, 11.348], [1.08, 5.912, 12.274], [0.18, 4.602, 11.868], [3.992, 6.715, 15.134], [1.165, 9.842, 20.528], [1.211, -0.391, 22.629], [9.956, 7.714, 24.639], [6.453, 6.016, 20.992], [6.478, 7.349, 19.369], [2.958, 1.025, 23.112], [8.522, 9.106, 12.929], [10.056, 0.745, 20.864], [6.46, -0.345, 24.583], [2.969, 6.451, 17.411], [9.956, 6.274, 23.115], [9.937, 8.762, 20.809], [3.053, 3.452, 20.845], [8.287, 4.668, 20.575], [4.707, 7.388, 22.825], [6.322, 2.013, 17.123], [2.756, 7.236, 19.322], [4.701, 0.585, 19.128], [4.708, 8.862, 24.214], [8.219, 4.86, 22.629], [2.958, -0.344, 24.585], [8.205, 7.386, 22.827], [3.036, 2.0, 19.376], [2.828, 8.709, 20.838], [1.709, 9.228, 16.426], [6.454, 7.714, 24.642], [4.707, 2.14, 22.822], [6.459, 4.904, 24.584], [4.708, 3.611, 24.212], [1.248, 4.454, 20.525], [4.506, 3.998, 16.231], [9.961, 4.905, 24.589], [2.958, 4.906, 24.587], [2.959, 7.716, 24.639], [8.219, -0.392, 22.629], [1.21, 4.858, 22.63], [9.96, -0.346, 24.587], [9.914, 7.301, 19.368], [9.902, 3.521, 20.566], [8.208, 2.137, 22.827], [3.125, 5.957, 20.864], [4.67, 3.119, 18.979], [1.08, 5.922, 19.236], [1.207, 7.387, 22.828], [8.143, 5.952, 18.989], [4.793, 5.897, 16.823], [2.956, 6.276, 23.114], [6.455, 6.275, 23.115], [1.208, 8.861, 24.214], [8.731, 3.68, 18.109], [6.664, 3.463, 20.445], [1.421, 3.141, 18.961], [4.713, -0.388, 22.628], [9.96, 2.464, 24.636], [8.208, 8.86, 24.214], [6.456, 2.466, 24.638], [1.211, 2.137, 22.825], [1.21, 3.61, 24.214], [8.212, 9.926, 20.516], [2.96, 2.465, 24.638], [8.187, 8.478, 19.036], [4.797, 4.568, 20.48], [6.457, 1.027, 23.113], [9.805, 6.078, 21.026], [8.057, 0.833, 19.039], [8.211, 3.61, 24.213], [4.624, 9.723, 20.594], [6.434, 0.762, 21.026], [6.317, 1.816, 19.283], [9.959, 1.024, 23.112], [4.709, 4.861, 22.628], [2.874, 0.742, 20.981], [5.737, 8.433, 14.322], [1.618, 0.418, 16.701], [1.12, 8.41, 18.986], [1.544, 0.494, 18.702], [0.117, 7.252, 12.071], [8.747, 5.163, 17.058], [6.119, 9.115, 15.992], [1.179, 6.501, 15.852], [4.6, 8.209, 19.202], [3.129, 1.68, 17.103], [6.046, 7.648, 17.129], [2.001, 1.018, 14.882], [9.809, 6.739, 17.311], [3.367, 8.35, 13.021], [9.936, 4.757, 15.827], [1.564, 5.874, 13.784], [5.01, 1.84, 14.636], [7.123, 5.365, 16.391], [6.456, 8.776, 20.8], [5.155, 5.708, 18.807], [7.631, 9.848, 16.019], [4.924, -0.184, 16.396], [10.139, 8.683, 13.155], [10.016, 1.952, 18.905], [0.699, 10.173, 13.154], [4.788, 2.204, 16.268], [-0.018, 0.978, 16.685], [-0.213, 7.954, 14.737], [1.349, 1.552, 13.225]]}, "run_times": ["melt and quench of 2 cells with the learned potential PET-MAD, 64 runs (173 atoms): 2,677 to 6,083 s each on 4 vCPUs (AMD EPYC, Intel Xeon).", "r²SCAN relaxation in VASP, 128 runs (173 atoms): 1,698 to 10,120 s each on 16 vCPUs (AMD EPYC, Intel Xeon).", "HSE06 single point in VASP, 4 runs (173 atoms): 1,449 to 2,208 s each on 16 vCPUs (AMD EPYC, Intel Xeon)."]}